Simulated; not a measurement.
{"formula": "Na2BeTe2", "space_group": "Ibam", "property": "Bader charges", "method": {"name": "r²SCAN+rVV10, with Bader's analysis of the density", "program": "our DFT code", "known_error": "In our tests on over 100 crystals, our DFT code's and VASP's mean charges of an element differed by 0.01 e in the median, and by about 0.3 e at most, in perchlorates, where our DFT code's match a calculation with all the electrons."}, "notes": ["A Bader charge is not an oxidation state: in a salt it's usually smaller, and in an alloy it also counts how the atoms share the space.", "Our own script averages the atoms' charges, and gives any maximum of the density on a bond between two like atoms of a non-metal or metalloid to those atoms.", "The values leave out spin–orbit coupling.", "The remaining notes are on the crystal's structure and ground state.", "The gap in r²SCAN+rVV10 is typically 20 to 30% too narrow, by our tests.", "With spin–orbit coupling a gap in r²SCAN+rVV10 is usually too narrow, so it needn't be nearer the real one than the gap without."], "structure": {"cell": {"a": 6.564, "b": 12.555, "c": 6.313}, "sites": [["Na", "8j", 0.1814, 0.3617, 0], ["Be", "4a", 0, 0, 0.25], ["Te", "8j", 0.2014, 0.1118, 0]], "relaxed_in": "r²SCAN+rVV10", "starting_structure": "a calculated one, made by putting other elements into a structure from the Materials Project or the Crystallography Open Database and relaxing it with the learned potential PET-OMat"}, "values": {"mean_charges_e": {"Na": 0.85, "Be": 1.53, "Te": -1.61}, "mean_basin_volumes_Å3": {"Na": 10.2, "Be": 3.2, "Te": 53.2}}, "ground_state": {"method": "r²SCAN+rVV10", "program": "our DFT code", "energy_above_hull_meV_per_atom": 14, "magnetic_order": "none"}, "run_times": {"this_property": ["Our DFT code, r²SCAN+rVV10 single point with Bader charges (10 atoms, 147 k-points): 29 s on 4 vCPUs (Intel Xeon)."]}}